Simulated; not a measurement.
{"formula": "Sr12Ga6Al", "space_group": "Im-3", "property": "a calculation that gave no result", "of": {"calculation": "magnetocrystalline anisotropy", "settings": {"functional": "r2SCAN", "self-consistent": false}}, "method": {"name": "magnetocrystalline anisotropy, for the crystal as relaxed in r²SCAN", "program": "dft"}, "caution": "The crystal's structure or ground state is in some doubt; see the notes after the results.", "structure": {"cell": {"a": 11.198}, "sites": [["Sr", "24g", 0, 0.1852, 0.2952], ["Ga", "12e", 0.1116, 0, 0.5], ["Al", "2a", 0, 0, 0]], "relaxed_in": "r²SCAN", "starting_structure": "a calculated one from the Alexandria database"}, "ground_state": {"method": "r²SCAN", "program": "dft", "energy_above_hull_meV_per_atom": 89, "magnetic_order": "ferromagnetic"}, "notes_on_the_results": {"notes": ["No orbital moments are given, since the spins' response to spin–orbit coupling could not be solved. By its cubic symmetry the crystal has no anisotropy of second order.", "The remaining notes are on the crystal's structure and ground state.", "DFT often gives a metal weak moments that the real one lacks, so this one's may not be real."]}, "run_times": {"this_calculation": ["r²SCAN single point with force-theorem magnetic anisotropy, stopped by an error (19 atoms, 4×4×4 k-mesh, spin-polarised): 2.0 min on 16 vCPUs (Intel Xeon)."]}}